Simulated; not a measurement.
{"formula": "LiIn2Br3", "space_group": "Pnma", "property": "electric field gradients and quadrupole couplings", "method": {"name": "r²SCAN+rVV10", "program": "dft", "known_error": "In our tests on 74 crystals, 83 quadrupole couplings of various elements lay typically 10% from the measured ones, and within 25% four times in five, though small ones can be far off."}, "notes": ["The gradients are for atoms at rest. Vzz is the tensor's principal value of largest size. A coupling is the size of eQVzz/h, for the isotope's tabulated quadrupole moment Q (Stone, IAEA, INDC(NDS)-0833, 2021). A site's number counts its element's sites in the structure's order.", "Spin–orbit coupling is left out, which can move the gradients at and beside In. In our tests it moved some heavy elements' by next to nothing, and Bi's in Bi₂Se₃ by over half.", "The remaining notes are on the crystal's structure and ground state.", "The gap of a halide in r²SCAN+rVV10 is typically 25 to 35% too narrow, by our tests."], "caution": "Some of these results are doubtful; see the notes after them.", "structure": {"cell": {"a": 12.619, "b": 4.229, "c": 13.593}, "sites": [["Li", "4c", 0.2444, 0.25, 0.1978], ["In", "4c", -0.006, 0.25, 0.6715], ["In", "4c", 0.331, 0.25, 0.4827], ["Br", "4c", 0.0584, 0.25, 0.1316], ["Br", "4c", 0.2116, 0.25, 0.7893], ["Br", "4c", 0.3693, 0.25, 0.055]], "relaxed_in": "r²SCAN+rVV10", "starting_structure": "a calculated one from the Alexandria database"}, "values": {"sites": {"Li": {"Vzz_1e21_V_per_m2": 0.024, "asymmetry": 0.06, "isotope": "7Li", "quadrupole_coupling_size_MHz": 0.023, "highest_NQR_line_MHz": 0.012}, "In1": {"Vzz_1e21_V_per_m2": -2.52, "asymmetry": 0.32, "isotope": "115In", "quadrupole_coupling_size_MHz": 47.1, "highest_NQR_line_MHz": 7.78}, "In2": {"Vzz_1e21_V_per_m2": 0.88, "asymmetry": 0.89, "isotope": "115In", "quadrupole_coupling_size_MHz": 16.4, "highest_NQR_line_MHz": 2.55}, "Br1": {"Vzz_1e21_V_per_m2": -3.84, "asymmetry": 0.44, "Vzz_axis": "along b", "isotope": "79Br", "quadrupole_coupling_size_MHz": 28.6, "highest_NQR_line_MHz": 14.8}, "Br2": {"Vzz_1e21_V_per_m2": 3.25, "asymmetry": 0.54, "Vzz_axis": "along b", "isotope": "79Br", "quadrupole_coupling_size_MHz": 24.3, "highest_NQR_line_MHz": 12.7}, "Br3": {"Vzz_1e21_V_per_m2": 3.2, "asymmetry": 0.51, "Vzz_axis": "at 86° to its shortest bond (to Li)", "isotope": "79Br", "quadrupole_coupling_size_MHz": 23.9, "highest_NQR_line_MHz": 12.5}}}, "ground_state": {"method": "r²SCAN+rVV10", "program": "dft", "energy_above_hull_meV_per_atom": 51, "magnetic_order": "none"}, "notes_on_the_results": {"notes": ["By Löwdin's projections, Br1's p orbital along the axis of Vzz holds 1.82 electrons, and the two across it 1.81 each on average; Br2's p orbital along the axis of Vzz holds 1.86 electrons, and the two across it 1.84 each on average; Br3's p orbital along the axis of Vzz holds 1.77 electrons, and the two across it 1.83 each on average. These counts move charge from anions to cations, so they compare only between sites with like neighbours, and to about 0.03 electron. In our tests an imbalance of under 0.2 electron followed the gradient poorly.", "Where the asymmetry is near 1, Vzz's sign and axis say little."]}, "run_times": {"this_property": ["r²SCAN+rVV10 single point with electric field gradients (24 atoms, 81 k-points): 14 s on 16 vCPUs (Intel Xeon).", "r²SCAN+rVV10 single point (24 atoms, 81 k-points): 27 s on 16 vCPUs (Intel Xeon).", "Together these used 11 vCPU-minutes."]}}